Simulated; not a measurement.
{"formula": "MgTiRhZn", "space_group": "F-43m", "property": "relaxed structure and formation energy", "method": {"name": "r²SCAN", "program": "dft", "known_error": "On alloys and other crystals with few anions or none in our tests, it missed measured formation enthalpies by 0.05 eV per atom and volumes by 1.5% on average. Its competing phases and elements may have used any of our builds. Put on one zero, their energies agreed within 0.13 meV per atom in nine of ten, but about one magnetic run in fifty ended in another state."}, "notes": ["A learned potential took the relaxation's first steps, and DFT finished it. No distortion of lower symmetry was looked for, except any that an order of spins or orbitals brings, so the crystal may be unstable against one.", "The hull is built from a list of measured and predicted phases of these elements, in the same method. Most of those were relaxed by a learned potential and then loosely by DFT, which in a few left the potential's cell as it was.", "In our tests the cohesive energies of 22 transition metals missed by 0.4 eV per atom on average, and a compound carries its elements' errors in proportion.", "The states at the Fermi level are averaged over about 0.1 eV.", "The formation energy is relative to hcp Mg, ω-Ti (lower in r²SCAN than its usual form), fcc Rh and hcp Zn.", "Our list of phases has no other structure of this formula, so none was compared."], "structure": {"cell": {"a": 6.233}, "sites": [["Mg", "4a", 0, 0, 0], ["Ti", "4b", 0.5, 0.5, 0.5], ["Rh", "4c", 0.25, 0.25, 0.25], ["Zn", "4d", 0.75, 0.75, 0.75]], "relaxed_in": "r²SCAN", "before_relaxation": {"source": "a calculated one from the Alexandria database", "space_group": "F-43m", "cell": {"a": 6.281}, "sites": [["Mg", "4a", 0, 0, 0], ["Ti", "4b", 0.5, 0.5, 0.5], ["Rh", "4c", 0.25, 0.25, 0.25], ["Zn", "4d", 0.75, 0.75, 0.75]]}}, "values": {"formation_energy_eV_per_atom": -0.443, "energy_above_hull_meV_per_atom": 87, "cohesive_energy_eV_per_atom": 3.77, "band_gap_eV": 0.0, "states_at_fermi_level_per_eV_per_atom": 0.71, "unenhanced_sommerfeld_coefficient_mJ_per_K2_per_mol_of_atoms": 1.67, "density_g_per_cm3": 6.6, "volume_Å3_per_atom": 15.13, "magnetic_order": "none", "dimensions_of_bonding": 3, "is_polar": false, "nearest_neighbours_Å": {"Mg–Rh": 2.7, "Mg–Zn": 2.7, "Ti–Rh": 2.7}, "neighbours": {"Mg": "4 Rh at 2.70 Å, 4 Zn at 2.70 Å and 6 Ti at 3.12 Å", "Ti": "4 Rh at 2.70 Å, 4 Zn at 2.70 Å and 6 Mg at 3.12 Å", "Rh": "4 Mg at 2.70 Å, 4 Ti at 2.70 Å and 6 Zn at 3.12 Å", "Zn": "4 Mg at 2.70 Å, 4 Ti at 2.70 Å and 6 Rh at 3.12 Å"}, "lowest_mixture_of_other_formulas": [{"formula": "MgTiRh2", "space_group": "P4/mmm", "share_of_atoms": 0.441, "formation_energy_eV_per_atom": -0.838, "structure_is_from": "OQMD"}, {"formula": "TiZn2", "space_group": "P6_3/mmc", "share_of_atoms": 0.375, "formation_energy_eV_per_atom": -0.29, "structure_is_from": "the Materials Project"}, {"formula": "Mg44Rh7", "space_group": "F-43m", "share_of_atoms": 0.162, "formation_energy_eV_per_atom": -0.228, "structure_is_from": "the Materials Project"}, {"formula": "Ti2Rh", "space_group": "I4/mmm", "share_of_atoms": 0.022, "formation_energy_eV_per_atom": -0.667, "structure_is_from": "the Materials Project"}], "energy_above_that_mixture_meV_per_atom": 87}, "notes_on_the_results": {"notes": ["No lower state came from starting with parallel or opposed spins."]}, "run_times": {"relaxation_and_ground_state": ["The learned potential PET-MAD, first guess at the structure, which DFT may not use (4 atoms): 12 s on 4 vCPUs (AMD EPYC).", "r²SCAN single point, 7 runs: from 5 s (4 atoms, 5×5×5 k-mesh, spin-polarised) to 22 s (8 atoms, 256 k-points, spin-polarised, light settings) on 4 vCPUs (Intel Xeon), summing to 74 s.", "r²SCAN relaxation, 2 runs (4 atoms): 8 s (9×9×9 k-mesh, 4 steps) and 17 s (15×15×15 k-mesh, 3 steps) on 4 vCPUs (Intel Xeon).", "r²SCAN single point with band energies (4 atoms, 9×9×9 k-mesh, bands at 132 k-points): 10 s on 4 vCPUs (Intel Xeon).", "Together these used 8.1 vCPU-minutes."]}}